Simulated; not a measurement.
{"property": "core-level binding energies and their shifts (XPS)", "surface": "Si₀.₅Ge₀.₅(100), with OH on each dimer's Si and H on its Ge, on alternate sides of the row", "species": "CO (carbon monoxide), after a reaction on the surface. Its C is bonded to 1 Ge and 1 Si of the surface. It has gone into one of the slab's bonds. Within the slab 1 Ge–Si bond opened.", "structure_from": "r²SCAN+rVV10 in our DFT code relaxed it, after a search with a learned potential. That search was for the whole adsorbate and met this product on the way, so other products may lie lower, and the barrier to it wasn't calculated. In that functional it lies at -0.44 eV from the clean slab and the free adsorbate.", "series": ["Core levels of the products of the adsorption of light diatomic gases on Si₀.₅Ge₀.₅(100), with OH on each dimer's Si and H on its Ge, on alternate sides of the row, changing the molecule", "Core levels of the products of the adsorption of CO on the hydroxylated (100) faces of Si and Ge, changing the share of Ge", "Core levels of the products of the adsorption of CO on Si₀.₅Ge₀.₅(100), changing how the surface is ended"], "slab": "The slab was cut from the bulk crystal, with 7 atomic layers and an H-capped back. The lowest 2 layers and their H are held. The best arrangements from annealing with the learned potential PET-MAD-S were at most 0.01 eV lower in DFT. Here its cell has 28 Si, 28 Ge, 24 H, 5 O and C in all, on 1.22 nm², which makes 0.82 of the added species per nm². The alloy is one random arrangement, with each layer half Ge and every dimer Si–Ge, whereas Ge gathers at a real face.", "definition": "A binding energy is the energy that takes one electron out of that atom's core shell, with the other electrons relaxed and the nuclei held, as in the main line of an X-ray photoelectron spectrum (XPS). It counts from the clean face's vacuum level, with the substrate's own lines held where they are on the clean face, as spectra are aligned in practice. A measured spectrum counts from the sample's Fermi level, and so lies several eV lower, so it's the distances between the lines here, the substrate's included, that compare with one. A shift is this line less the other, so that a positive one is a higher binding energy. Its initial-state part is the change in the depth of the shell's Kohn–Sham level without a hole, and its final-state part is the rest, which is negative where the hole is better screened. Satellites, multiplets and vibrations are left out.", "method": "Plane-wave PAW DFT in VASP 6.6.1, in r²SCAN, HSE06 and PBEsol, all on that one structure, with a cutoff of 450 eV, real-space projectors, Gaussian smearing of 0.05 eV, a shifted 2×2 mesh, and the Coulomb kernel cut off across the vacuum. The PAW files are Si_GW, Ge_d, H, O and C. Each energy is the difference of two self-consistent total energies, with and without the hole (ΔSCF). The hole is spherical and has no spin, and the rest of the core is frozen. The runs have no spin. The electron leaves the slab. Our own classical correction turns the thin slab, with a hole in every cell, into a thick solid with one hole. It treats the hole as a charge in a layered dielectric (after Komsa and Pasquarello, Phys. Rev. Lett. 110, 095505, 2013), whose permittivity is the slab's own answer to a field in r²SCAN. With a hole the bands' fillings are held, with few or no empty bands, so VASP's warnings of too few bands and of their order are expected. The energy is minimised until a step gains under 3 meV, or for at most 16 steps (twice, if those still gain over 30), in PBEsol from the ground state's orbitals, and then in each other functional from the last one's. That aims at the state which grows out of the ground state, though where the hole pulls an empty level down, electrons can drift into it. Ge's 3d shell is in the valence, so a hole in its 3p shell stands in for one in 3d. HSE06 took one point of that mesh, plus r²SCAN's change from there to the whole mesh. Charges are Bader's, from critic2, and count the hole's own. They're only a rough guide to a shift, since a hole makes its atom's basin swell, and the border between two atoms of one element moves easily. So a species' gain of Bader electrons overstates what the hole draws from the slab, most of all where its atom is bonded to the surface. A bond here is a distance within about 0.4 Å of the sum of two covalent radii.", "scale": "The calculation gives only differences, so each functional is made to match one measured line of each element, which no shift depends on: C 1s at 290.84 eV in CH4 gas (as given by Wang and Chong, 2025); O 1s at 539.9 eV in H2O gas (as given by Ozaki et al., 2016); Si 2p3/2 at 107.1 eV in SiH4 gas (our estimate from the 107.3 eV that Ozaki et al., 2016 give for Si 2p, which we take for the doublet's centre); Ge 3d5/2 at 36.85 eV in GeH4 gas (our estimate from the unresolved doublet's 36.9 eV in Perry and Jolly, 1973, on a later calibration).", "known_errors": "Our lab check was on bare and ended faces of Si, Ge, diamond and SiC, small organic molecules on Si and Ge, and bare III–V faces. r²SCAN missed 31 measured shifts between two lines of one element in one sample by 0.12 eV on average, or 25% of their mean size (HSE06 by 0.12 eV and PBEsol by 0.14 eV), and by 0.6 at most, and had the right sign in 24 of the 25 of 0.2 eV or more. It missed 6 distances between lines of unlike elements by 0.17 eV on average, or 0.06% (HSE06 by 0.16 eV and PBEsol by 0.24 eV), and by 0.3 at most. In a change of those from one species or surface to another it missed by 0.23 eV, or 25% of the changes' mean size. That met our own marks. On the molecules by which we chose the PAW files, r²SCAN's shifts differed on average from those of all-electron PySCF, whose whole core relaxes, by 0.05 eV for C (1%; 10 molecules; 0.03 eV in the final-state part alone), 0.03 eV for O (2%; 8 molecules; 0.05 eV in the final-state part alone), 0.18 eV for Si (7%; 6 molecules; 0.11 eV in the final-state part alone) and 0.04 eV for Ge (1%; 5 molecules; 0.10 eV in the final-state part alone). In tests on a few insulators and semiconductors, a line moved by 0.03 eV on average and 0.16 at most with the holes twice as far apart, at the same coverage (21 holes, in PBEsol); by 0.03 eV on average and 0.10 at most with a thicker slab (9 holes, in PBEsol); by 0.01 eV on average and 0.08 at most with a finer k-mesh (15 holes, in PBEsol); by 0.03 eV on average and 0.13 at most with a cutoff of 600 eV and exact projectors (9 holes, in r²SCAN). Between our thin slabs of one compound, the distance of the substrate's own lines from each other varies by up to about 0.4 eV (0.7 in SrTiO₃). No shift of a surface species from a free molecule was checked against measurements, and such a one also has the error of the face's vacuum level. The lines are for this coverage, and include the field of the species in the other cells. In three PBEsol tests outside metals, a quarter of the coverage moved a line by 0.14 to 0.37 eV, or 14 to 27% of the species' change to the vacuum level. A line also depends on its structure: bonds 0.02 Å shorter moved one molecule's Hf 4f by 0.22 eV.", "substrate": {"about": "Its own lines are of a hole on one atom near the clean slab's middle, which is only 6 Å under its outermost atoms, moved by their initial-state shifts to the mean of that element's atoms there.", "binding_energy_eV": {"Si 2p3/2": {"r²SCAN": 103.64, "HSE06": 103.74, "PBEsol": 103.76}, "Ge 3d5/2": {"r²SCAN": 33.32, "HSE06": 33.42, "PBEsol": 33.37}}, "standard_deviation_of_those_atoms'_levels_in_r²SCAN_eV": {"Si": 0.15, "Ge": 0.1}, "electronic_permittivity_in_the_slab's_middle_in_r²SCAN": 12.2, "change_of_the_vacuum_level_from_the_clean_face's_in_r²SCAN_eV": 0.24}, "lines": [{"line": "C 1s", "atom": "C1", "which_is": "C in CO, bonded to O, and to Si and Ge of the surface", "atoms_like_it_with_itself": 1, "bond_lengths_ang": {"O": [1.22], "surface Si": [1.94], "surface Ge": [2.03]}, "height_over_the_clean_face's_outermost_heavy_atom_ang": -0.5, "doubt": "Its energy was slow to settle, probably as electrons drifted into a level that the hole pulls down. So every functional's value may include some or all of that transfer, and a measured line may be split, or lie higher. ", "binding_energy_eV": {"r²SCAN": 289.81, "HSE06": 290.1, "PBEsol": 289.86}, "shifts": [{"from": "free CO's C bonded to O", "eV": {"r²SCAN": -6.53, "HSE06": -6.41, "PBEsol": -6.53}, "initial-state_part_in_r²SCAN_eV": -0.69, "final-state_part_in_r²SCAN_eV": -5.84}], "in_r²SCAN": {"bader_charge_without_and_with_the_hole_e": [0.11, -0.46], "species'_gain_of_bader_electrons_with_the_hole": 0.91, "correction_for_the_hole's_images_already_included_eV": 2.31}}, {"line": "O 1s", "atom": "O2", "which_is": "O in CO, bonded to C", "atoms_like_it_with_itself": 1, "bond_lengths_ang": {"C": [1.22]}, "height_over_the_clean_face's_outermost_heavy_atom_ang": 0.7, "doubt": "Its energy was slow to settle, probably as electrons drifted into a level that the hole pulls down. So every functional's value may include some or all of that transfer, and a measured line may be split, or lie higher. ", "binding_energy_eV": {"r²SCAN": 535.39, "HSE06": 535.44, "PBEsol": 535.41}, "shifts": [{"from": "free CO's O bonded to C", "eV": {"r²SCAN": -7.26, "HSE06": -7.16, "PBEsol": -7.33}, "initial-state_part_in_r²SCAN_eV": -2.37, "final-state_part_in_r²SCAN_eV": -4.89}], "in_r²SCAN": {"bader_charge_without_and_with_the_hole_e": [-1.13, -0.7], "species'_gain_of_bader_electrons_with_the_hole": 0.79, "correction_for_the_hole's_images_already_included_eV": 2.4}}, {"line": "Si 2p3/2", "atom": "Si3", "which_is": "surface Si bonded to O, Si and Ge, and to C of the species", "atoms_like_it_with_itself": 1, "bond_lengths_ang": {"O": [1.65], "Si": [2.35], "Ge": [2.39], "species C": [1.94]}, "height_over_the_clean_face's_outermost_heavy_atom_ang": -1.5, "binding_energy_eV": {"r²SCAN": 104.49, "HSE06": 104.58, "PBEsol": 104.5}, "shifts": [{"from": "the substrate's own line", "eV": {"r²SCAN": 0.85, "HSE06": 0.85, "PBEsol": 0.73}, "initial-state_part_in_r²SCAN_eV": 0.32, "final-state_part_in_r²SCAN_eV": 0.53}], "in_r²SCAN": {"bader_charge_without_and_with_the_hole_e": [1.52, 0.62], "correction_for_the_hole's_images_already_included_eV": 2.3}}, {"line": "Ge 3d5/2", "atom": "Ge4", "which_is": "surface Ge bonded to H and 2 Ge, and to C of the species", "atoms_like_it_with_itself": 1, "bond_lengths_ang": {"H": [1.54], "Ge": [2.44, 2.44], "species C": [2.03]}, "height_over_the_clean_face's_outermost_heavy_atom_ang": -1.4, "binding_energy_eV": {"r²SCAN": 33.62, "HSE06": 33.74, "PBEsol": 33.64}, "shifts": [{"from": "the substrate's own line", "eV": {"r²SCAN": 0.3, "HSE06": 0.32, "PBEsol": 0.27}, "initial-state_part_in_r²SCAN_eV": 0.04, "final-state_part_in_r²SCAN_eV": 0.26}], "in_r²SCAN": {"bader_charge_without_and_with_the_hole_e": [0.58, 0.34], "correction_for_the_hole's_images_already_included_eV": 2.31}}], "agreement_of_the_functionals": {"shifts_whose_sign_they_agree_on": 4, "shifts_whose_sign_they_disagree_on": 0, "their_mean_span": "0.11 eV, or 3% of the shifts' mean size"}, "clean_face's_top_atoms'_binding_energies_in_r²SCAN_eV": ["O bonded to H and Si, 0.0 Å deep: 536.54", "Si bonded to O and 3 Ge, 1.5 Å deep: 104.56", "Ge bonded to H, 2 Ge and Si, 1.5 Å deep: 33.49", "Si bonded to O, Si and 2 Ge, 1.6 Å deep: 104.53", "Si bonded to O, 2 Si and Ge, 1.6 Å deep: 104.51", "Ge bonded to H, 2 Si and Ge, 1.6 Å deep: 33.48", "Ge bonded to H and 3 Si, 1.6 Å deep: 33.52", "Ge bonded to Si and 3 Ge, 2.7 Å deep: 33.27"], "structure": {"about": "In Å, with z along the outward normal. The atoms with lines are numbered, and the rest of the species and the slab's nearest atoms follow.", "cell_ang": [[11.067, 0.0, 0.0], [0.0, 11.067, 0.0], [0.0, 0.0, 22.0]], "atoms": ["C1 0.00 0.00 0.00", "O2 -0.15 -0.03 1.21", "Si3 -1.14 1.24 -0.97", "Ge4 1.31 -1.27 -0.89", "H 2.06 -2.01 0.23", "O -1.93 2.08 0.21", "H -1.71 1.76 1.09", "Si 0.14 2.66 -2.34", "Ge -2.64 -0.12 -2.25", "Ge 0.02 -2.82 -2.26", "Ge 2.83 -0.01 -2.33"]}, "run_times": ["the ground state of a slab in VASP, in PBEsol and then r²SCAN, with its answer to a field (86 atoms): 1,226 s on 16 vCPUs (AMD EPYC).", "the ground state of a slab in VASP, in PBEsol and then r²SCAN and then HSE06 (86 atoms): 1,078 s on 16 vCPUs (Intel Xeon).", "a core hole of a slab in VASP, in PBEsol and then r²SCAN, 4 runs (86 atoms): 323 to 512 s each on 16 vCPUs (AMD EPYC, Intel Xeon).", "a core hole of a slab in VASP, in PBEsol and then r²SCAN and then HSE06, 4 runs (86 atoms): 712 to 867 s each on 16 vCPUs (AMD EPYC, Intel Xeon)."]}